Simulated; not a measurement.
{"formula": "Li2CrTc3O8", "space_group": "R3m", "property": "electric field gradients and quadrupole couplings", "method": {"name": "r²SCAN+U (U = 1 eV on Cr)", "program": "dft", "known_error": "In our tests on 74 crystals, none a known magnet or with a U, 83 quadrupole couplings lay typically 10% from the measured ones, but small ones can be far off, and in four salts with nearly degenerate d orbitals Fe's Mössbauer splittings were mostly 1.6 to 3 times too large."}, "notes": ["The gradients are for atoms at rest. Vzz is the tensor's principal value of largest size. A coupling is the size of eQVzz/h, for the isotope's tabulated quadrupole moment Q (Stone, IAEA, INDC(NDS)-0833, 2021). A site's number counts its element's sites in the structure's order.", "The gradients are those of the magnetic state, whose order, uneven filling of the orbitals or slight distortion can give a site a gradient or an asymmetry that the structure's symmetry forbids. Where it makes a site's atoms differ, the largest is given. An NQR line leaves out the hyperfine field of that order, which would split it.", "The remaining notes are on the crystal's structure and ground state.", "r²SCAN+U can choose the wrong magnetic order, or give one to a crystal that really has none."], "caution": "The crystal's structure or ground state is in some doubt; see the notes after the results.", "structure": {"cell": {"a": 5.671, "c": 15.478}, "sites": [["Li", "3a", 0, 0, 0], ["Li", "3a", 0, 0, 0.2522], ["Cr", "3a", 0, 0, 0.6112], ["Tc", "9b", 0.1865, 0.8135, 0.4545], ["O", "3a", 0, 0, 0.3908], ["O", "3a", 0, 0, 0.8772], ["O", "9b", 0.1513, 0.8487, 0.6978], ["O", "9b", 0.178, 0.822, 0.1964]], "relaxed_in": "r²SCAN+U (U = 1 eV on Cr)", "starting_structure": "a guess, made by putting other elements into another crystal's structure, and relaxing or resizing it with learned potentials"}, "values": {"sites": {"Li1": {"Vzz_1e21_V_per_m2": 0.107, "asymmetry": 0.0, "Vzz_axis": "along c (towards a neighbouring O)", "isotope": "7Li", "quadrupole_coupling_size_MHz": 0.104, "highest_NQR_line_MHz": 0.052}, "Li2": {"Vzz_1e21_V_per_m2": -0.026, "asymmetry": 0.0, "Vzz_axis": "along c (towards a neighbouring O)", "isotope": "7Li", "quadrupole_coupling_size_MHz": 0.025, "highest_NQR_line_MHz": 0.013}, "Cr": {"Vzz_1e21_V_per_m2": -3.03, "asymmetry": 0.0, "isotope": "53Cr", "quadrupole_coupling_size_MHz": 11.0, "highest_NQR_line_MHz": 5.5}, "Tc": {"Vzz_1e21_V_per_m2": 9.77, "asymmetry": 0.4, "isotope": "99Tc", "quadrupole_coupling_size_MHz": 30.5, "highest_NQR_line_MHz": 5.02}, "O1": {"Vzz_1e21_V_per_m2": -3.99, "asymmetry": 0.0, "isotope": "17O", "quadrupole_coupling_size_MHz": 2.47, "highest_NQR_line_MHz": 0.741}, "O2": {"Vzz_1e21_V_per_m2": -1.81, "asymmetry": 0.0, "isotope": "17O", "quadrupole_coupling_size_MHz": 1.12, "highest_NQR_line_MHz": 0.336}, "O3": {"Vzz_1e21_V_per_m2": -6.58, "asymmetry": 0.29, "isotope": "17O", "quadrupole_coupling_size_MHz": 4.08, "highest_NQR_line_MHz": 1.2}, "O4": {"Vzz_1e21_V_per_m2": -4.12, "asymmetry": 0.58, "isotope": "17O", "quadrupole_coupling_size_MHz": 2.55, "highest_NQR_line_MHz": 0.723}}}, "ground_state": {"method": "r²SCAN+U", "program": "dft", "energy_above_hull_meV_per_atom": 0, "magnetic_order": "ferromagnetic"}, "notes_on_the_results": {"notes": ["The remaining notes are on the crystal's structure and ground state.", "The crystal's relaxation began in space group Cm with 14 atoms in the primitive cell, and ended within 0.03 Å of the higher symmetry of space group R3m.", "The electrons with a U may settle in several states, and this is the lowest that a search found in this cell.", "The crystal has moments on Tc, which has no U, and in our tests on such compounds so narrow a gap in r²SCAN+U was typically a seventh of HSE06's."]}, "run_times": {"this_property": ["r²SCAN+U single point with electric field gradients (14 atoms, 320 k-points, spin-polarised): 83 s on 4 vCPUs (AMD EPYC)."]}}